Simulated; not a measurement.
{"film": "amorphous In–Y oxide (In:Y = 5:1)", "defect": "one added H", "series": "Added H atoms in amorphous In–Y oxide (In:Y = 5:1), from site to site", "method": "Plane-wave PAW DFT in our DFT code, at the one k-point (¼, ¼, ¼) and at the film's own fixed lattice. r²SCAN found the structures, with the middle of a smooth cutoff at 330 eV in the searches and then at 540 eV. HSE06, DD-PBE0 and HISS are single points at those structures, at 510 eV. DD-PBE0 has 1/ε∞ = 0.248 of exact exchange, by the film's calculated ε∞, and HISS is a double range-separated hybrid. An even number of electrons was relaxed without spin, and then tested for a lower magnetic state in r²SCAN, but in the hybrids only at saddles with a narrow gap. \"HSE06, relaxed\" is no single point, but has each structure converged again in HSE06. At each charge DFT relaxed starting structures about the site, and for a full shell that stayed there a learned potential proposed more. The lowest form at the site was taken, which needn't be the lowest in the cell. Where hops were searched, it then settled, step by step, into any lower minimum that it reaches with its electrons kept, either over less than 0.2 eV or, if that minimum is no hop away, by a way no higher than its lowest hop. Values are for the settled form unless they say otherwise. H was searched throughout one sphere, of radius 3.5 Å about an O, so its forms lie at different places. At +1 it's a hydroxyl. At −1 it was searched as H⁻ on metal, and separately as a hydroxyl beside two electrons that metals trap within 4.2 Å of the H, and a level takes the lower of those in each method unless it says otherwise. That second search mostly began by drawing two metals together as the O between them made way, or by making room for a lone pair on any Sn, Sb or Ge. It had no learned potential, hops or settling, so how fast its form arises is unknown, and charge 0 wasn't started from it. A formation energy has the Fermi level at the conduction edge, counts O from ½O₂ and H from ½H₂ at rest, and has Kumagai and Oba's correction for a charge's images. A level (q/q′) is the Fermi level at which those charges tie. Levels are counted from the same method's conduction edge in the perfect cell, with its atoms at rest, so a negative one is in the gap and a positive one in the band. That edge is at Γ, from a 2×2×2 mesh. Electrons that spread over more than a quarter of the atoms are the band's, and give no value. Atoms' shares and charges, lengths and harmonic wavenumbers are r²SCAN's. A free energy adds the ideal gas and three modes for each atom that comes or goes, and no other change in the film's vibrations or edges. To see whether the glass itself had relaxed, each full shell's form was undone, with any missing O put back in the best of up to 25 holes. A form one hop away wasn't, and may include such a gain. It's the end of one of the lowest few hops, and others may end lower. A metal counts as bonded to O and to H within 2.65 and 2.45 Å for In and 2.95 and 2.7 Å for Y. A bond to O is broken or made if it passes that by 0.15 Å on both sides. Coordinates are in Å from the O, the vacant site, the H or the middle of two H.", "film's_making": "The film is modelled by 6 cubic and periodic cells of 150 atoms, with no surface and no hydrogen of their own. They're fully oxidised (In at +3, Y at +3), so no cation dopes them, and they have no carriers. A learned potential cooled each from a melt, at 30 K/ps from 1,900 to 700 K, at no pressure. Its cations began mixed at random, and cells so small can't show whether they would separate. 2 more of this film's cells were dropped for beginning to crystallise. r²SCAN relaxed the cells to zero pressure, though a cube keeps a shear stress, mostly of 1 to 2 GPa, and aged them: it put a vacancy (neutral, and +2) or a proton at each O, or a hydride beside each metal atom, relaxed, undid that and relaxed again, and kept forms that were over 0.04 eV lower with no O–O or metal–metal bond. A wider search can still find lower ones. A sputtered or ALD film isn't made so, and its structure may differ.", "known_errors": "A random sample of defects was repeated, across some tens of amorphous oxides of In or Sn with various other cations. At the same structures, 34 r²SCAN levels differed in VASP by 0.03 eV, and 70 formation energies by 0.05 (root mean squares; 2 and 4% of the gap). From each method's conduction edge, 136 levels lay on average 0.53 eV higher in r²SCAN than in the RPA with G₀W₀'s edge, and 0.38 higher in HSE06 (20 and 14% of G₀W₀'s gap). DD-PBE0's and HISS's differed from the RPA's by 2 and 4% of it (root mean squares), though their gaps are 19 and 23% wider. None of those was a one-electron level, or that of a hydroxyl's own search. At 16 sites in ten oxides with other cations than In, Ga and Zn, about 50% more starts were added to r²SCAN's search for a hydroxyl at −1. Fourteen kept their energy within 0.05 eV. One came out 0.09 eV higher, and one 0.74 lower, which lowers its level by about a third of r²SCAN's gap. The following tests are of the same methods in amorphous In–Ga–Zn oxides. At 34 sites r²SCAN's search was repeated with twice the effort and another seed. Of their 60 forms, 49 kept their energy within 0.05 eV. Seven came out lower, by up to 0.4 eV (about 30% of r²SCAN's gap), and four higher, by up to 0.75. Forms in five compositions were relaxed again in cells eight times as large, in r²SCAN at the lower cutoff and with no new search. Some bare vacancies then gave their electrons to the band, and fell by 0.4 to 1.5 eV (30% of r²SCAN's gap or more), so the small cell can hold forms that a film wouldn't. They were all three neutral ones whose filled level lay within 0.3 eV of the conduction edge, three of 13 from there to 0.7, and seven of nine at +1 within 0.6, but none of 13 deeper forms. With electrons kept at the defect, 39 levels moved by 0.05 eV (root mean square; 4% of that gap), and 81 formation energies by 0.06, but 20 others, in which more than five atoms move over 0.5 Å, by 0.18 (15%). Those tests were made before the hydroxyl was searched at −1. With about twice the starts its energy stayed within 0.05 eV at 17 of 24 sites, fell at six, by up to 0.3 eV (about 25% of r²SCAN's gap), and rose at one, by 0.4. A site then also starts from the whole cell's other minima, which lowered about one in eight, by a median of 0.3 eV and up to 1.2. Others may be missed by as much. In cells eight times as large, 20 forms with two electrons trapped beside one H were relaxed again too. Five of the nine whose filled level lay over r²SCAN's conduction edge or within 0.3 eV of it gave them to the band, but none of 11 deeper ones. With their electrons kept, their levels moved by 0.05 eV (root mean square; 3% of r²SCAN's gap). With the hydroxyl, 13 r²SCAN levels differed in VASP by 0.02 eV (2% of the gap), and 11 lay on average 0.57 eV over the RPA's, HSE06's 0.36 over, DD-PBE0's 0.04 under and HISS's 0.06 over (19, 12, 1 and 2% of G₀W₀'s gap). The correction for images puts its whole charge at the H, which by a model of two point charges lowers its level by about 0.02 eV.", "lab_check": "Nothing that this method gives for defects in this film has been checked against measurements. Against six measured amorphous oxides with Sn or Mg, HSE06's gaps were on average 31% too narrow, and HISS's and DD-PBE0's 12 and 15% off (root mean squares). What follows is of the same method in oxides of In, Ga and Zn alone. We found no measured thermodynamic level or formation energy of this defect in an amorphous film, so those and their trends with composition are unchecked. r²SCAN and HSE06 make H a shallow donor in crystalline ZnO, In₂O₃ and β-Ga₂O₃, as H or muonium is observed to be, while DD-PBE0 and HISS put its (+1/−1) level 0.3 eV under β-Ga₂O₃'s conduction edge. In dense amorphous InGaZnO₄ each method makes the lowest H⁺ stabler than the lowest H⁻ up to the conduction edge, in all eight cells, and in HSE06 no neutral atom was stable at any of 58 sites, as measured carriers and muons imply. A hydroxyl beside two trapped electrons, which was searched after that check, is stabler than the cell's lowest H⁺ at the edge in one of them in DD-PBE0 and HISS, and in none in r²SCAN or HSE06. With no bar set, H⁻'s filled level there (at the 50 or so sites where it stood out from the valence band) was on average 27% shallower in HSE06 than a measured state that grows with H but may be OH's, and 3 to 6% deeper in HISS and DD-PBE0. Five of hydrogen's harmonic wavenumbers in crystalline ZnO and In₂O₃ were 5.3% from measured ones in r²SCAN (root mean square, with the stretches' anharmonicity taken out), which just misses our bar of 5%. HSE06's gap of amorphous InGaZnO₄ is 21% under measured ones, and DD-PBE0's and HISS's are 8 to 9% over.", "cell": {"atoms": "In50 Y10 O90", "side_Å": 12.64, "film's_density_g/cm³": 6.63}, "site": "cell 2, site 88, an O that was chosen at random, apart from its cell's others", "cell's_gap_eV": {"r²SCAN": 1.57, "HSE06": 2.49, "DD-PBE0": 3.17, "HISS": 3.36, "HSE06, relaxed": 2.57}, "calculated_static_permittivity_in_the_correction": 16.1, "charges": [{"charge": "+1", "starting_structures": "57, of which 17 went to another place or bonding", "hydrogen_is": "a hydroxyl", "hydrogen": [{"nearest_O_Å": 0.982, "next_O_Å": 1.81, "between_those_O_Å": 2.79, "nearest_O's_metals": "In at 2.13 Å (6 O), Y at 2.43 Å (8 O), In at 2.44 Å (7 O)", "Bader_charge_e": 0.59}], "from_the_chosen_site_Å": 3.06, "film's_change": {"furthest_move": "O by 1.08 Å", "move_over_0.5_Å": "6 O and 1 In", "bonds_broken": "5 In–O and 1 Y–O", "bonds_made": "5 In–O and 2 Y–O"}, "atoms_within_3.5_Å_xyz": "H 0.00 0.00 0.00; O -0.24 0.70 -0.65; O 0.42 -1.47 0.97; In -2.33 0.74 -0.24; In 2.37 -0.89 0.51; O -2.37 -1.47 -0.64; O 2.45 -0.04 -1.48; O -2.08 0.67 1.90; Y 0.69 0.28 -2.86; Y -0.48 -3.01 -0.37; In -0.32 1.44 2.69; O 0.56 -2.08 -2.24; In -0.02 3.13 -0.72; O 0.14 3.08 1.50; O 2.10 2.77 -0.40", "H's_wavenumbers_cm⁻¹": [3362, 1087, 837], "formation_energy_eV": {"r²SCAN": -1.0, "HSE06": -0.83, "DD-PBE0": -0.53, "HISS": -0.54, "HSE06, relaxed": -0.81}, "of_which_the_images'_correction_in_r²SCAN_eV": 0.06}, {"charge": "0", "searched_without": "any start from the hydroxyl beside trapped electrons, which with one electron may be a form too, and the lowest", "starting_structures": "2, of which 1 trapped their charge elsewhere in the film and 1 gave electrons to the conduction band", "no_form": "r²SCAN found none here, and the hybrids weren't tried."}, {"charge": "−1", "searched_as": "H⁻ on metal", "starting_structures": "45, of which 12 went to another place or bonding and 12 gave electrons to the conduction band", "hydrogen_is": "H on metal", "hydrogen": [{"nearest_O_Å": 2.546, "its_metals": "In at 1.77 Å (4 O)", "Bader_charge_e": -0.44}], "from_the_chosen_site_Å": 2.99, "film's_change": {"furthest_move": "O by 2.42 Å", "move_over_0.5_Å": "8 O and 1 In", "bonds_broken": "5 In–O and 1 Y–O", "bonds_made": "4 In–O and 2 Y–O"}, "atoms_within_3.5_Å_xyz": "H 0.00 0.00 0.00; In -0.66 -1.35 -0.92; In 0.03 2.33 0.93; O -0.82 0.81 2.27; In 0.69 -0.63 2.50; O 1.71 1.21 1.80; O 1.52 2.27 -0.80; O 0.22 -2.44 1.55; O 0.05 -0.76 -2.85; O -2.19 2.17 0.29; In 2.98 1.01 0.18; O -2.56 -0.13 -1.84; In -2.76 0.54 1.48; O 2.73 -0.15 -1.63; In 1.18 1.07 -2.89; O -2.17 -2.48 -0.07; O 0.70 -2.97 -1.54", "H's_wavenumbers_cm⁻¹": [1652, 628, 507], "formation_energy_eV": {"r²SCAN": 0.77, "HSE06": 0.61, "DD-PBE0": 0.29, "HISS": 0.15, "HSE06, relaxed": 0.55}, "of_which_the_images'_correction_in_r²SCAN_eV": 0.05}, {"charge": "−1", "searched_as": "a hydroxyl beside two trapped electrons", "starting_structures": "91, of which 44 gave electrons to the conduction band, 16 went to another place or bonding and 12 trapped their charge elsewhere in the film", "hydrogen_is": "a hydroxyl", "hydrogen": [{"nearest_O_Å": 0.981, "next_O_Å": 1.98, "between_those_O_Å": 2.94, "nearest_O's_metals": "In at 2.20 Å (6 O), In at 2.23 Å (6 O), In at 2.40 Å (6 O)", "Bader_charge_e": 0.61}], "trapped_electrons": {"of_the_highest_filled_level": "In with 3 O has 33% (and gains 0.98 e)"}, "from_the_chosen_site_Å": 3.22, "film's_change": {"furthest_move": "O by 2.39 Å", "move_over_0.5_Å": "8 O and 2 In", "bonds_broken": "6 In–O and 1 Y–O", "bonds_made": "5 In–O and 2 Y–O"}, "atoms_within_3.5_Å_xyz": "H 0.00 0.00 0.00; O 0.31 -0.23 -0.90; O -0.22 0.33 1.94; In -1.45 2.13 -0.30; O -2.61 0.41 0.34; In 0.25 -2.44 -1.15; In 2.37 0.38 -1.36; O 1.08 -2.63 0.84; In 0.95 -1.30 2.52; O -0.51 2.03 -2.29; In -0.32 0.05 -3.20; In -2.34 -0.08 2.34; O -1.80 -2.61 -0.97; O 3.41 0.22 0.37; O 2.47 -1.84 -1.56", "H's_wavenumbers_cm⁻¹": [3410, 907, 799], "trapped_electrons'_Kohn–Sham_level_eV": {"r²SCAN": -0.28, "HSE06": -0.73, "DD-PBE0": -1.37, "HISS": -1.13, "HSE06, relaxed": -0.78}, "formation_energy_eV": {"r²SCAN": 0.73, "HSE06": 0.5, "DD-PBE0": 0.2, "HISS": 0.24, "HSE06, relaxed": 0.43}, "of_which_the_images'_correction_in_r²SCAN_eV": 0.06, "relaxed_at_+1,_in_r²SCAN_at_the_lower_cutoff": {"over_the_form_given_at_+1_eV": 0.35, "film's_furthest_atom_from_its_first_place_Å": 2.36}}], "level_(+1/−1)_from_the_conduction_edge_eV": {"r²SCAN": 0.86, "HSE06": 0.66, "DD-PBE0": 0.36, "HISS": 0.35, "HSE06, relaxed": 0.62}, "that_level_with_each_form_at_−1_eV": {"searched as H⁻ on metal": {"r²SCAN": 0.88, "HSE06": 0.72, "DD-PBE0": 0.41, "HISS": 0.35, "HSE06, relaxed": 0.68}, "searched as a hydroxyl beside two trapped electrons": {"r²SCAN": 0.86, "HSE06": 0.66, "DD-PBE0": 0.36, "HISS": 0.39, "HSE06, relaxed": 0.62}}, "stable_charge_at_the_conduction_edge,_before_any_hop": {"r²SCAN": "+1", "HSE06": "+1", "DD-PBE0": "+1", "HISS": "+1", "HSE06, relaxed": "+1"}, "those_methods_agree_on_it": true, "repeats": [{"method": "Exact exchange with RPA correlation in our DFT code, on r²SCAN's orbitals, with a screening cutoff of 200 eV and at the same k-point and structures. The program warns of so coarse a mesh, but in one InGaZnO₄ cell a 2×2×2 one moved a level and two barriers by under 0.01 eV (about 1% of a barrier). The gap and the edge are G₀W₀'s, on r²SCAN, with a 2×2×2 mesh and a screening cutoff of 100 eV, and the images' correction is r²SCAN's.", "cell's_gap_eV": 2.72, "level_(+1/−1)_with_the_first_form_at_−1,_from_the_conduction_edge_eV": 0.33}], "notes": ["In the first form at −1, the film doesn't go back once the defect is undone, but in r²SCAN stays 0.98 eV over where it began.", "In the second form at −1, in r²SCAN, the highest filled level lies over the conduction edge or within 0.3 eV of it, so in a larger cell the band may take its electrons."], "note_on_the_runs": "A run of rough relaxations has up to four, with the time of all and the steps of the longest.", "run_times": ["rough r²SCAN relaxations of a search, in our DFT code, 58 runs (150 to 151 atoms): 81 to 2,513 s each on 4 vCPUs (AMD EPYC, Intel Xeon).", "relaxations with a learned potential, and not DFT, 2 runs (151 atoms): 5 to 8 s each on one shared H100.", "r²SCAN relaxation and single point, in our DFT code, 7 runs (150 to 151 atoms): 306 to 897 s each on 8 vCPUs (Intel Xeon).", "single points in HSE06, DD-PBE0, HISS, with the search for lower states, in our DFT code, 4 runs (150 to 151 atoms): 725 to 1,543 s each on 16 vCPUs (AMD EPYC, Intel Xeon).", "HSE06 relaxation and single point, in our DFT code, 4 runs (150 to 151 atoms): 467 to 752 s each on 16 vCPUs (AMD EPYC, Intel Xeon).", "r²SCAN force constants by finite differences, in our DFT code, 3 runs (151 atoms): 152 to 1,205 s each on 8 vCPUs (AMD EPYC, Intel Xeon).", "the molecule H₂ in each method, in our DFT code (2 atoms): 56 s on one H200.", "single point with r²SCAN, then GW, in our DFT code (150 atoms): 38 s on one H100.", "single point with r²SCAN, then the RPA, in our DFT code, 2 runs (151 atoms): 79 to 80 s each on one H100.", "single points in r²SCAN, HSE06, DD-PBE0, HISS, with the search for lower states, in our DFT code (150 atoms): 1,743 s on 32 vCPUs (AMD EPYC).", "single points in HSE06, with the search for lower states, in our DFT code (150 atoms): 34 s on one H100."]}